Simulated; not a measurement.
{"series": "Core levels after adsorption of light diatomic gases on bare GaN(10-10)", "what_changes": "the molecule", "about": "These values are gathered from the members' own records, and the series may have further members that aren't given here. A pair of members is compared in the methods that have both. The methods disagree on it if two put it in opposite orders, each by more than any stated margin, and it's otherwise too close to tell if one is within that margin. Signs are counted likewise. A percentage is null where the mean size is within the margin. Agreement between methods doesn't show that they're right.", "quantities": [{"quantity": "O 1s binding energy from the clean face's vacuum level, in eV", "methods_and_checks": ["Plane-wave PAW DFT in VASP 6.6.1, as the difference of total energies with and without a core hole, corrected on a surface for the hole's periodic images. Each functional takes the same structure, which r²SCAN+rVV10 in our DFT code relaxed, mostly from a learned potential's proposal. Each element's binding energies are tied to one measured line, so the functionals' agreement on their size shows little, and it's their changes between members that test them. The runs have a frozen core, and on our test molecules r²SCAN's 2p shifts of Al, Si, P and S were on average 6 to 7% larger than all-electron PySCF's, by up to 0.6 eV, and some metals' were off by as large a share or more. A small shift whose initial- and final-state parts nearly cancel can be off by a larger one. A member with unlike atoms of an element gives the sort that its note names. Unless the quantity names an element, that atom can be of another element from one member to the next, as the one that binds comes first. Outside metals each face has its own zero, its vacuum level, so a change of binding energy between faces includes that of their potentials, and spectra wouldn't show it as it stands. Members can differ in their site and coverage, and their own records have the known errors."], "members": [{"member": "CO", "note": "1s of O in CO, bonded to C; its sort is unchecked against measurements", "r²SCAN": 535.91, "HSE06": 535.75, "PBEsol": 536.09}, {"member": "O2", "note": "1s of O in O2, bonded to O, and to N of the surface; its own record has a doubt; its sort is unchecked against measurements. Its energy was slow to settle, probably as electrons drifted into a level that the hole pulls down, so every functional's value may include some or all of that transfer.", "r²SCAN": 537.97, "HSE06": 537.94, "PBEsol": 538.17}], "agreement": {"margin": 0.1, "all methods": {"on_each_member's_sign": {"agree": 2, "disagree": 0}, "on_each_pair's_order": {"agree": 1, "disagree": 0}}, "HSE06 against r²SCAN": {"on_each_member's_sign": {"agree": 2, "disagree": 0}, "on_each_pair's_order": {"agree": 1, "disagree": 0}, "mean_difference": -0.095, "mean_absolute_difference_as_percent_of_the_mean_size": 0.0, "mean_absolute_difference_in_changes_between_members_as_percent_of_their_mean_size": 6.3}, "PBEsol against r²SCAN": {"on_each_member's_sign": {"agree": 2, "disagree": 0}, "on_each_pair's_order": {"agree": 1, "disagree": 0}, "mean_difference": 0.19, "mean_absolute_difference_as_percent_of_the_mean_size": 0.0, "mean_absolute_difference_in_changes_between_members_as_percent_of_their_mean_size": 1.0}}}, {"quantity": "shift from the substrate's own line, of a surface atom that the species has changed, in eV", "methods_and_checks": ["Plane-wave PAW DFT in VASP 6.6.1, as the difference of total energies with and without a core hole, corrected on a surface for the hole's periodic images. Each functional takes the same structure, which r²SCAN+rVV10 in our DFT code relaxed, mostly from a learned potential's proposal. Each element's binding energies are tied to one measured line, so the functionals' agreement on their size shows little, and it's their changes between members that test them. The runs have a frozen core, and on our test molecules r²SCAN's 2p shifts of Al, Si, P and S were on average 6 to 7% larger than all-electron PySCF's, by up to 0.6 eV, and some metals' were off by as large a share or more. A small shift whose initial- and final-state parts nearly cancel can be off by a larger one. A member with unlike atoms of an element gives the sort that its note names. Unless the quantity names an element, that atom can be of another element from one member to the next, as the one that binds comes first. Outside metals each face has its own zero, its vacuum level, so a change of binding energy between faces includes that of their potentials, and spectra wouldn't show it as it stands. Members can differ in their site and coverage, and their own records have the known errors."], "members": [{"member": "CO", "note": "2p3/2 of surface Ga bonded to 3 N, and to C of the species; its sort is unchecked against measurements", "r²SCAN": 0.36, "HSE06": 0.44, "PBEsol": 0.35}, {"member": "O2", "note": "2p3/2 of surface Ga bonded to 3 N, and to O of the species; its sort is unchecked against measurements", "r²SCAN": 0.48, "HSE06": 0.54, "PBEsol": 0.45}], "agreement": {"margin": 0.1, "all methods": {"on_each_member's_sign": {"agree": 2, "disagree": 0}, "on_each_pair's_order": {"agree": 0, "disagree": 0, "too_close_to_tell": 1}}, "HSE06 against r²SCAN": {"on_each_member's_sign": {"agree": 2, "disagree": 0}, "on_each_pair's_order": {"agree": 0, "disagree": 0, "too_close_to_tell": 1}, "mean_difference": 0.07, "mean_absolute_difference_as_percent_of_the_mean_size": 16.7, "mean_absolute_difference_in_changes_between_members_as_percent_of_their_mean_size": 16.7}, "PBEsol against r²SCAN": {"on_each_member's_sign": {"agree": 2, "disagree": 0}, "on_each_pair's_order": {"agree": 0, "disagree": 0, "too_close_to_tell": 1}, "mean_difference": -0.02, "mean_absolute_difference_as_percent_of_the_mean_size": 4.8, "mean_absolute_difference_in_changes_between_members_as_percent_of_their_mean_size": 16.7}}}]}